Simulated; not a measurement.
{"formula": "HfCoRu2C", "space_group": "P4/mmm", "property": "magnetic ordering temperature, exchange couplings and magnons", "method": {"name": "r²SCAN linear response, with a classical Monte Carlo", "program": "The DFT code and UppASD 6.0.2"}, "notes": ["The spins are turned slightly, with all the electrons free to relax, and the energy is mapped on E = −Σ J e·e over pairs of unit vectors, so a positive J favours parallel spins.", "The Curie–Weiss temperature is much rougher than an ordering temperature, and can have the wrong sign where couplings compete.", "A coupling's neighbours are the number of such pairs that an atom of its first site has, on average.", "The values leave out spin–orbit coupling.", "The remaining notes are on the crystal's structure and ground state.", "r²SCAN puts the magnetic metals Cr, Fe and Co too low in energy beside many of their compounds, so one that has been made can seem unstable, most of all where that element is among its competing phases.", "r²SCAN can give a metal moments that are too large, or that the real one lacks, and can choose the wrong order."], "caution": "Some of these results are doubtful; see the notes after them.", "values": {"curie_temperature_K": 273, "mean_field_temperature_K": 322, "curie_weiss_temperature_K": 322, "model_keeps_the_order": true, "magnon_bandwidth_meV": 269, "spin_wave_stiffness_meV_Å2": 709, "exchange_stiffness_pJ_per_m": 5.2, "mean_spins_with_what_they_induce_μB": {"Co": 1.15}, "chief_couplings": [{"pair": "Co–Co", "distance_Å": 3.83, "neighbours": 2, "J_meV": -2.1}, {"pair": "Co–Co", "distance_Å": 4.07, "neighbours": 4, "J_meV": 9.4}, {"pair": "Co–Co", "distance_Å": 5.59, "neighbours": 8, "J_meV": 3.8}, {"pair": "Co–Co", "distance_Å": 6.92, "neighbours": 8, "J_meV": 2.1}, {"pair": "Co–Co", "distance_Å": 7.67, "neighbours": 2, "J_meV": 1.2}, {"pair": "Co–Co", "distance_Å": 8.14, "neighbours": 4, "J_meV": -0.8}, {"pair": "Co–Co", "distance_Å": 9.1, "neighbours": 8, "J_meV": 0.9}]}, "structure": {"cell": {"a": 4.071, "c": 3.833}, "sites": [["Hf", "1a", 0, 0, 0], ["Co", "1c", 0.5, 0.5, 0], ["Ru", "2e", 0, 0.5, 0.5], ["C", "1d", 0.5, 0.5, 0.5]], "relaxed_in": "r²SCAN", "starting_structure": "a calculated one from the Alexandria database"}, "ground_state": {"method": "r²SCAN", "program": "dft", "energy_above_hull_meV_per_atom": 131, "magnetic_order": "ferromagnetic"}, "notes_on_the_results": {"notes": ["In this calculation it is a metal. The moments on Hf (0.14 μB) and Ru (0.14 μB) count as induced, and not as spins. Induced moments are by Hirshfeld's partitioning.", "All of one atom's couplings add up to: Co +83.3 meV. The model fades them out between 12 and 24 Å, and each sum is of the faded ones, though the chief couplings are given whole.", "In the model this order is stable against every small turn, so no spiral, canting or other order lies lower.", "Moments this small change their size as they turn, which the model leaves out, so the temperatures may be wrong by a factor of two or more.", "The magnons are from linear spin-wave theory without anisotropy. Their stiffness is the geometric mean of three principal values that run from 580 to 780 meV Å². The higher magnons would be broadened by the electrons' spin flips. The model holds these small moments at a fixed size, so its magnons may be far off.", "The response is on a k-mesh of 1,372 points, with a smearing of 0.1 eV.", "A metal's distant couplings converge slowly. In our test on 142 metals of up to 16 atoms, by the force theorem, a k-mesh 1.5 times as fine, with the couplings faded out by 36 Å, changed the mean-field temperature by a median 1%. It changed those stiffnesses and magnon speeds that we would give as values by a median 3%, and one in ten by over 14%, and it reversed the order's stability against small turns in 9 of the metals."]}, "run_times": {"this_property": ["r²SCAN single point (5 atoms, 250 k-points, spin-polarised, light settings): 11 s on 4 vCPUs (Intel Xeon).", "r²SCAN single point with exchange couplings (5 atoms, 1,372 k-points, spin-polarised): 3.9 min on 4 vCPUs (Intel Xeon).", "UppASD, classical Heisenberg Monte Carlo temperature scan with the model's ground state and spin waves (1 spin and 456 couplings per cell, supercells of some thousands of spins): 11 min on 2 vCPUs (AMD EPYC).", "Together these used 38 vCPU-minutes."]}}